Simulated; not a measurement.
{"formula": "Na2Ga2GeO6", "space_group": "C2/m", "property": "point defect", "of": {"defect": "Mg on Ga's site"}, "method": {"name": "HSE06 supercell at one k-point, with the atoms held where r²SCAN left them after a search in PBEsol, and corrected for its size", "program": "VASP 6.6.1, with our DFT code for the band gap and the permittivities, and pydefect 0.10.1 for the correction", "known_error": "Only two deep acceptors' levels were checked, which were 0.06 and 0.13 eV deeper than measured; it binds localised holes less deeply than our study in r²SCAN, by up to 2 eV in the widest gaps."}, "notes": ["Charges from +1 to −1 were calculated, in a supercell of 88 atoms whose images lie 10.1 Å apart. There, at one mean-value k-point, away from Γ, VASP relaxed nine defect structures with PBEsol, and then, with r²SCAN, the best at each charge that the defect held. A relaxation stops, often at its first step in the second functional, once it is predicted to gain under 4 meV more in the first or 8 meV in the second, and that gain is counted. One that runs out of steps may have up to 50 meV left. The size correction (after Kumagai and Oba) uses a static permittivity of 5.2 to 11.1 by axis.", "Only the nearest neighbours are listed, so longer bonds may be left out.", "The remaining notes are on the crystal's structure and ground state.", "The gap in r²SCAN is typically 20 to 30% too narrow, by our tests."], "caution": "Some of these results are doubtful; see the notes after them.", "structure": {"cell": {"a": 5.074, "b": 8.725, "c": 5.719, "beta": 107.57}, "sites": [["Na", "4g", 0, 0.1696, 0], ["Ga", "4h", 0, 0.3344, 0.5], ["Ge", "2c", 0, 0, 0.5], ["O", "4i", 0.254, 0, 0.3145], ["O", "8j", 0.222, 0.1626, 0.6887]], "relaxed_in": "r²SCAN", "starting_structure": "a calculated one from the Alexandria database"}, "values": {"host_band_gap_eV": 5.15, "stable_charges": [0, -1], "further_charges_may_be_stable": true, "transition_levels": [{"charges": "0/-1", "above_valence_band_eV": 0.87, "below_conduction_band_eV": 4.28}]}, "ground_state": {"method": "r²SCAN", "program": "our DFT code", "energy_above_hull_meV_per_atom": 12, "magnetic_order": "none"}, "notes_on_the_results": {"notes": ["VASP then ran HSE06 on two of the defect's structures and on the perfect cell, with the atoms held. Those are the states that were stable in r²SCAN or might become so, and the hybrid hasn't tested any other charge. The valence-band top is the perfect cell's highest level, moved by r²SCAN's step from its k-point to the true top, and the gap of 5.2 eV is HSE06's by our DFT code.", "As the Fermi level rises through the gap, the defect's charge goes from 0 to −1. (0/−1) lies 0.87 eV above the valence-band top and 4.28 eV below the conduction-band bottom. No positive state was found to be stable in the gap (but no starting structure put a second hole into the first one's distortion).", "Counting from the valence-band top, the study from r²SCAN's energies, in the same gap, has (0/−1) at 1.56 eV. That study's energy at a charge of 0 isn't plain r²SCAN's, whose self-interaction tends to spread a carrier. The trapped hole's energy is taken from its orbital, as calculated in the same structure without that carrier.", "At a charge of −1, it has 6 O at 2.04 to 2.08 Å, where Ga had 6 O at 1.99 to 2.02 Å. At a charge of 0, with one unpaired electron and 90% of the atoms' spin on two O, it has 6 O at 1.99 to 2.08 Å, where Ga had 6 O at 1.99 to 2.02 Å.", "With self-interaction taken out, the study in r²SCAN traps a hole 1.56 eV from the valence-band top, at a charge of 0. Methods can differ by half an eV or more on such a carrier, even on one structure.", "HSE06 often makes so wide a gap too narrow, by a few tenths of an eV or, in the widest, by over 2 eV, so levels may lie further from one edge or both than is given, and one just inside the true gap may be missed."]}, "run_times": {"this_property": ["Our DFT code, r²SCAN single point (11 atoms, 84 k-points): 10 s on 4 vCPUs (Intel Xeon).", "Our DFT code, HSE06 single point with band energies (11 atoms, 45 k-points, bands at 3 k-points): 18 s on 16 vCPUs (AMD EPYC).", "Our DFT code, r²SCAN single point with band energies (11 atoms, 180 k-points, bands at 4 k-points): 20 s on 4 vCPUs (Intel Xeon).", "Our DFT code, r²SCAN DFPT Γ-point phonons, permittivity and Born charges with their ground state (11 atoms, 84 k-points, further k-points of its own for the field's response): 32 s on 16 vCPUs (Intel Xeon).", "pydefect, finite-size charge corrections, 15 runs: 2 to 5 s each on 4 vCPUs, summing to 46 s.", "Its runs, timed or not, include those on the perfect crystal, and the semilocal search for the defect's structures."]}}